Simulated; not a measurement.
{"formula": "CaBi2ScO6", "space_group": "R3", "property": "refractive index and optical absorption", "method": {"name": "r²SCAN by independent particles, moved to HSE06's gap, without excitons, local fields, phonons or spin–orbit coupling", "program": "dft", "known_error": "We have no test on magnets, and in our tests on 54 other crystals with direct gaps over 1.2 eV, it missed the refractive index measured below the gap by 3% on average."}, "notes": ["The onsets share the error of HSE06's gap. We have no test on such magnets, and in our tests on 44 magnetic insulators of 3d metals HSE06 missed the measured gap by 0.7 eV on average.", "Coordinates of k are in the reciprocal axes of the conventional cell.", "The remaining notes are on the crystal's structure and ground state.", "r²SCAN can choose the wrong magnetic order, or give one to a crystal that really has none."], "caution": "Some of these results are doubtful; see the notes after them.", "structure": {"cell": {"a": 5.776, "c": 15.01}, "sites": [["Ca", "3a", 0, 0, 0], ["Bi", "3a", 0, 0, 0.2144], ["Bi", "3a", 0, 0, 0.7213], ["Sc", "3a", 0, 0, 0.5074], ["O", "9b", 0.0183, 0.3995, 0.7809], ["O", "9b", 0.0582, 0.6715, 0.2748]], "relaxed_in": "r²SCAN", "starting_structure": "a calculated one from the Alexandria database"}, "values": {"refractive_index_at_long_wavelengths": 2.49, "electronic_permittivity": 6.18, "refractive_index_at_589_nm": 2.43, "refractive_index_at_589_nm_by_polarisation": {"across c": 2.52, "along c": 2.22}, "birefringence_at_long_wavelengths": 0.071, "birefringence_at_589_nm": 0.301, "abbe_number": null, "onset_of_direct_absorption_at_1_per_μm_eV": 1.06, "onset_above_band_gap_eV": 0.33, "onset_of_direct_absorption_at_10_per_μm_eV": 1.62, "direct_absorption_at_589_nm_per_μm": 0, "efficiency_of_an_ideal_solar_cell_0.5_μm_thick_by_direct_absorption_percent": 13.3}, "ground_state": {"method": "r²SCAN", "program": "dft", "energy_above_hull_meV_per_atom": 92, "magnetic_order": "ferromagnetic", "kind_of_order_is_decided_in_this_method": false}, "notes_on_the_results": {"notes": ["Every transition is moved up by 0.60 eV, which makes the least direct gap 1.03 eV, as in HSE06. The band gap in HSE06 is 0.74 eV, and without a phonon or the flip of a spin nothing is absorbed between the two.", "The transition across r²SCAN's least direct gap, at the zone-boundary point k = (0, 0, 1.5), is weak: its Kane energy 2|p|²/m is 0.19 eV, as a mean over polarisations (0.00 across c and 0.56 along c). The first transition at that point whose mean Kane energy is 1 eV or more lies 1.64 eV higher.", "Some polarisation reaches 1 per μm at 1.03 eV, and at 1.41 eV all of them do, a spread of 0.38 eV. By axis, it is first reached at 1.41 eV across c and 1.03 eV along c.", "Up to 8 eV, the mean ε₂, smoothed by 0.1 eV, has peaks of 4.0 at 1.7 eV, 4.6 at 2.9 eV, 5.3 at 5.2 eV and 7.1 at 7.1 eV.", "The mean index rises by 1.0136 from 656 to 486 nm, for an Abbe number of 1.4, which doesn't count, since the crystal absorbs at or near those wavelengths.", "Sunlight (AM1.5G) offers 58.5 mA/cm² above the band gap of 0.74 eV, of which a film 500 nm thick on a mirror, with no reflection at its front, absorbs 32.6 by direct transitions. With only the radiative loss of a perfect absorber with that gap, a film's efficiency would be 13.3%. That is as uncertain as the absorption near the edge.", "The shift exceeds the gap that it corrects, so the strength of the absorption near the edge is uncertain. Where that absorption is strong, the index is uncertain too, even at long wavelengths. In a magnet one shift for all transitions is crude, and those within an ion's own shell, which colour many such crystals, are missing. If p, d or f levels of Bi form a band edge, spin–orbit coupling mixes them, which can brighten a weak or forbidden transition, though not one that parity forbids, and can shrink the spread between polarisations.", "The remaining notes are on the crystal's structure and ground state.", "The magnetic order is undecided, since the lowest states are too close to rank with confidence.", "The gap depends on the order: in r²SCAN and on the same k-points, another state, with opposed spins and no net moment, has a gap that is 0.26 eV wider.", "In r²SCAN, a gap as narrow as this crystal's is often half the real one, or less.", "By the formula's charges, its Bi has a partly filled s shell, so in the real crystal those ions may split into two valences, and have no moments. In our tests the lowest forms of BaBiO₃, SrBiO₃ and BiO₂ had two Bi sites and no moments."]}, "run_times": {"this_property": ["HSE06 single point with band energies (10 atoms, 4×4×4 k-mesh, bands at 1 k-point, spin-polarised): 30 s on 16 vCPUs (AMD EPYC).", "r²SCAN single point with independent-particle optics (10 atoms, 392 k-points, 86 bands, k·p interpolation between the k-points, spin-polarised): 43 s on 16 vCPUs (AMD EPYC).", "r²SCAN single point with independent-particle optics (10 atoms, 392 k-points, 1 k-point for the optics, 23 empty bands, spin-polarised): 35 s on 16 vCPUs (AMD EPYC).", "Together these used 29 vCPU-minutes."]}}